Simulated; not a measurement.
{"formula": "Sc4Pd2CuAl", "space_group": "R-3m", "property": "orbital make-up of the electronic states", "method": {"name": "r²SCAN, with Löwdin's projections of the states", "program": "our DFT code", "known_error": "In our tests on 61 crystals, our DFT code and VASP agreed within 0.05 eV on a centre and 1 point on a share nine times in ten, but another choice of orbitals often changes a share by 10 to 60% of itself, and typically moves a centre by 0.1 eV, or by 0.3 for an early metal's d and 0.7 for a metal's p."}, "notes": ["Our DFT code projects the states on free atoms' orbitals, made orthogonal by Löwdin's method, and our own script averages over energy, so counts and shares are approximate.", "A shell's centre is the mean energy of the middle 80% of its filled states, over all its element's atoms, and its marks are the means around their 10% and 90% points. Its count includes its share of the bonds, so a formally empty shell has one too.", "Energies are from the Fermi level, and states are counted down to −12 eV, or −17 for Sc 3d and Al 3p. A shell may have gaps between its marks, so its centre is a mean and needn't be a level. Weight in a distant band can pull a mark far out, and the centre too.", "Densities of states are of both spins, and are converged to about 5%, except beside narrow peaks and in dips. Those at the Fermi level are averaged over about 0.1 eV, so beside a steep edge they take in its tail.", "The rest of the states lies in shells that aren't named, such as most elements' outer s, or in no orbital, as between the atoms. Most metals' empty p shells aren't projected on, so their neighbours' counts and shares take in part of that weight.", "The d shell of Sc is wide enough to take in part of the neighbours' states, so its weight in the filled states and at the Fermi level can be too high."], "values": {"filled_shells": {"Sc 3d": {"electrons_per_atom": 1.8, "centre_eV": -2.1, "lower_mark_eV": -4.4, "upper_mark_eV": -0.3}, "Pd 4d": {"electrons_per_atom": 9.2, "centre_eV": -3.68, "lower_mark_eV": -4.3, "upper_mark_eV": -2.6}, "Cu 3d": {"electrons_per_atom": 9.7, "centre_eV": -3.4, "lower_mark_eV": -4.0, "upper_mark_eV": -2.8}, "Al 3p": {"electrons_per_atom": 2.7, "centre_eV": -2.29, "lower_mark_eV": -4.6, "upper_mark_eV": -0.6}}, "states_at_the_fermi_level_per_eV_per_atom": 0.55, "mean_states_per_eV_per_atom_in_ranges_from_the_fermi_level": {"−1.5 to 0 eV": 0.58, "−0.3 to 0 eV": 0.44, "0 to 0.3 eV": 0.67, "0 to 1.5 eV": 1.03}, "shares_at_the_fermi_level_percent": {"Sc 3d": 61, "Pd 4d": 8, "Al 3p": 6, "Cu 3d": 2, "the rest": 24}, "states_at_the_fermi_level_per_eV_per_atom_of_its_element": {"Sc 3d": 0.66, "Pd 4d": 0.18, "Cu 3d": 0.07, "Al 3p": 0.28}}, "structure": {"cell": {"a": 4.675, "c": 22.951}, "sites": [["Sc", "6c", 0, 0, 0.12], ["Sc", "6c", 0, 0, 0.3712], ["Pd", "6c", 0, 0, 0.243], ["Cu", "3a", 0, 0, 0], ["Al", "3b", 0, 0, 0.5]], "relaxed_in": "r²SCAN", "starting_structure": "a calculated one from the Alexandria database"}, "ground_state": {"method": "r²SCAN", "program": "our DFT code", "energy_above_hull_meV_per_atom": 26, "magnetic_order": "none"}, "notes_on_the_results": {"notes": ["Within 1.5 eV of the Fermi level the density of states, per eV and atom and averaged over about 0.1 eV, is highest (1.77) at +0.75 eV. It stays above half of that from +0.43 to +0.88 eV. Within 1.5 eV of the Fermi level it is lowest (0.38) at +1.00 eV."]}, "run_times": {"this_property": ["Our DFT code, r²SCAN single point with density of states (8 atoms, 9×9×9 k-mesh, 17×17×17 k-mesh for the density of states): 25 s on 16 vCPUs (AMD EPYC)."]}}